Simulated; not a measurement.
{"formula": "Cr2B", "space_group": "Pnma", "property": "relaxed structure and formation energy", "method": {"name": "r²SCAN", "program": "dft", "known_error": "On magnetic metals in our tests, it missed measured formation enthalpies by 0.08 eV per atom and volumes by 2% on average. Its competing phases and elements may have used any of our builds. Put on one zero, their energies agreed within 0.13 meV per atom in nine of ten, but about one magnetic run in fifty ended in another state."}, "notes": ["A learned potential took the relaxation's first steps, and DFT finished it. No distortion of lower symmetry was looked for, except any that an order of spins or orbitals brings, so the crystal may be unstable against one.", "The hull is built from a list of measured and predicted phases of these elements, in the same method. Most of those were relaxed by a learned potential and then loosely by DFT, which in a few left the potential's cell as it was.", "In our tests the cohesive energies of 22 transition metals missed by 0.4 eV per atom on average, and a compound carries its elements' errors in proportion.", "The states at the Fermi level are averaged over about 0.1 eV.", "A label such as Cr1 counts that element's sites, in the structure's order.", "r²SCAN puts the magnetic metals Cr, Fe and Co too low in energy beside many of their compounds, so one that has been made can seem unstable, most of all where that element is among its competing phases. In our tests, the formation energies of CoSb, Co₂P, Zr₂Co, HfCo₂, FeGe, FeSi and Cr₃Si lay about 0.1 to 0.2 eV per atom above measured ones, but those of Pt's alloys with Cr or Fe (CrPt₃, FePt, FePt₃ and Fe₃Pt) lay about as far below.", "r²SCAN can give a metal moments that are too large, or that the real one lacks, and can choose the wrong order."], "structure": {"cell": {"a": 5.698, "b": 2.885, "c": 6.949}, "sites": [["Cr", "4c", 0.029, 0.25, 0.1692], ["Cr", "4c", 0.1426, 0.25, 0.5591], ["B", "4c", 0.2595, 0.25, 0.855]], "relaxed_in": "r²SCAN", "before_relaxation": {"source": "a calculated one from the Alexandria database", "space_group": "Pnma", "cell": {"a": 5.666, "b": 2.895, "c": 6.957}, "sites": [["Cr", "4c", 0.026, 0.25, 0.1709], ["Cr", "4c", 0.1447, 0.25, 0.5593], ["B", "4c", 0.262, 0.25, 0.8531]]}}, "values": {"formation_energy_eV_per_atom": -0.148, "energy_above_hull_meV_per_atom": 135, "cohesive_energy_eV_per_atom": 4.54, "band_gap_eV": 0.0, "states_at_fermi_level_per_eV_per_atom": 0.67, "unenhanced_sommerfeld_coefficient_mJ_per_K2_per_mol_of_atoms": 1.59, "density_g_per_cm3": 6.68, "volume_Å3_per_atom": 9.52, "magnetic_order": "antiferromagnetic", "kind_of_order_is_decided_in_this_method": true, "net_moment_μB_per_formula_unit": 0.0, "dimensions_of_bonding": 3, "is_polar": false, "nearest_neighbours_Å": {"Cr–B": 2.1}, "neighbours": {"Cr1": "5 B (2 at 2.19, 2 at 2.28 and 1 at 2.55 Å) and 12 Cr at 2.48 to 3.06 Å", "Cr2": "4 B (2 at 2.10, 1 at 2.16 and 1 at 2.26 Å) and 10 Cr at 2.32 to 2.88 Å", "B": "9 Cr at 2.10 to 2.55 Å"}, "lowest_mixture_of_other_formulas": [{"formula": "CrB", "space_group": "I4_1/amd", "share_of_atoms": 0.667, "formation_energy_eV_per_atom": -0.424, "structure_is_from": "the Materials Project"}, {"formula": "Cr", "share_of_atoms": 0.333}], "energy_above_that_mixture_meV_per_atom": 135}, "measured": ["Measured on Cr2B (Fddd): Sommerfeld coefficient 3.7 mJ/(K² mol of atoms) (from 2 to 10 K, from the heat capacity, on a polycrystal).", "Measured on Cr2B (tetragonal, I4/mcm): band gap 0 eV (metallic, no gap).", "Measured on Cr2B (phase not stated): band gap 0 eV (metallic, no gap).", "Measured on Cr2B (orthorhombic, Fddd): density 6.58 g/cm³.", "Measured on Cr2B (phase not stated): density 6.53 g/cm³.", "Measured on Cr2B (I4/mcm): volume 9.67 Å³/atom (diffraction)."], "notes_on_the_results": {"notes": ["The formation energy is relative to antiferromagnetic bcc Cr and α-rhombohedral B.", "Another structure of this formula, one from the Materials Project in space group Fddd, lies 76 meV per atom below the crystal. That structure has a formation energy of −0.224 eV per atom and 9.3 Å³ per atom, and is listed with 12 atoms in its primitive cell. On its own mesh of k-points, that structure's gap is zero in r²SCAN. The Materials Project or the COD lists a sample in that space group."]}, "run_times": {"relaxation_and_ground_state": ["The learned potential PET-OMat, first guess at the structure, which DFT may not use (12 atoms): 9 s on 4 vCPUs (AMD EPYC).", "r²SCAN single point, 4 runs (12 atoms): from 7 s (400 k-points, light settings) to 14 s (72 k-points, spin-polarised) on 4 vCPUs (AMD EPYC), summing to 46 s.", "r²SCAN single point, 60 runs (spin-polarised): from 8 s (12 atoms, 360 k-points, light settings) to 28 s (12 atoms, 400 k-points, light settings) on 16 vCPUs, summing to 18 min.", "r²SCAN relaxation, 5 runs (12 atoms): from 11 s (320 k-points, 7 steps) to 35 s (300 k-points, spin-polarised, 10 steps) on 16 vCPUs, summing to 1.7 min.", "r²SCAN single point (12 atoms, 360 k-points, spin-polarised, light settings): 38 s on 16 vCPUs (AMD EPYC).", "r²SCAN single point with band energies (12 atoms, 720 k-points, bands at 328 k-points, spin-polarised): 37 s on 16 vCPUs (AMD EPYC).", "Together these used 5.5 vCPU-hours."]}}